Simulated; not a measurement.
{"formula": "EuRu4Sb12", "space_group": "Im-3", "property": "a calculation that gave no result", "of": "relaxed structure and ground state", "method": {"name": "optB86b-vdW", "program": "VASP 6.6.1", "in_general": "The crystal is relaxed with density functional theory in VASP, a plane-wave PAW code, using optB86b-vdW, a nonlocal van der Waals functional, with spin. DFT starts from a learned potential's guess (PET-MAD or PET-OMat) where that lies near the starting structure, and from the starting structure too where the guess goes far. A few collinear magnetic orders are tried wherever a moment survives, and the relaxation keeps the starting symmetry unless such an order lowers it. All this is at 0 K, for perfectly ordered crystals, without zero-point energy, spin–orbit coupling or a Hubbard U. VASP gives the energies, forces and stresses, and our own optimiser moves the atoms and the cell, with the stress corrected for the finite cutoff."}, "notes": ["Its times may leave out other runs that it had begun."], "structure": {"relaxed_in": null, "starting_structure": "a calculated one from the Materials Project", "before_relaxation": {"space_group": "Im-3", "cell": {"a": 9.341}, "sites": [["Eu", "2a", 0, 0, 0], ["Ru", "8c", 0.25, 0.25, 0.25], ["Sb", "24g", 0, 0.1584, 0.3419]]}}, "notes_on_the_results": {"notes": ["The electrons did not reach self-consistency."]}, "run_times": {"this_calculation": ["VASP, optB86b-vdW single point, 7 runs (spin-polarised): from 4.3 min (17 atoms, 4×4×4 k-mesh, light settings) to 98 min (34 atoms, 54 k-points) on 32 vCPUs, summing to 3.4 h.", "The learned potential PET-OMat, finite-difference Hessian to precondition DFT's relaxation (17 atoms): 10 s on 4 vCPUs (AMD EPYC).", "VASP, optB86b-vdW relaxation (17 atoms, 4×4×4 k-mesh, spin-polarised, 3 steps): 11 min on 32 vCPUs (Intel Xeon).", "VASP, optB86b-vdW single point with band energies, with its SCF unconverged, 2 runs (17 atoms, 108 k-points, spin-polarised): 45 to 53 min each on 32 vCPUs (AMD EPYC).", "VASP, check of an input that wasn't run, unfinished: 2 s on 32 vCPUs (AMD EPYC).", "Together these used 168 vCPU-hours."]}}